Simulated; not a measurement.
{"formula": "ScAgZn11", "space_group": "C2/m", "property": "Bader charges", "method": {"name": "r²SCAN, with Bader's analysis of the density", "program": "our DFT code", "known_error": "In our tests on over 100 crystals, our DFT code's and VASP's mean charges of an element differed by 0.01 e in the median, and by about 0.3 e at most, in perchlorates, where our DFT code's match a calculation with all the electrons."}, "notes": ["Sites are numbered by element in the order of the structure's list, and are given only where an element's atoms differ by 0.05 e or more.", "A Bader charge is not an oxidation state: in a salt it's usually smaller, and in an alloy it also counts how the atoms share the space.", "Our own script averages the atoms' charges, and gives any maximum of the density on a bond between two like atoms of a non-metal or metalloid to those atoms.", "Electrons between the atoms, as in an electride, count as an atom's unless the density has a maximum there."], "values": {"mean_charges_e": {"Sc": 1.53, "Ag": -0.57, "Zn": -0.09}, "charges_of_unlike_sites_e": {"Zn1": -0.02, "Zn2": -0.15, "Zn3": -0.13, "Zn4": -0.03}, "mean_basin_volumes_Å3": {"Sc": 12.9, "Ag": 18.1, "Zn": 15.0}}, "structure": {"cell": {"a": 5.116, "b": 12.36, "c": 6.698, "beta": 112.29}, "sites": [["Sc", "2a", 0, 0, 0], ["Ag", "2c", 0, 0, 0.5], ["Zn", "2d", 0, 0.5, 0.5], ["Zn", "4e", 0.25, 0.25, 0], ["Zn", "8j", 0.0981, 0.3925, 0.2101], ["Zn", "8j", 0.1799, 0.1776, 0.3495]], "relaxed_in": "r²SCAN", "starting_structure": "a calculated one from the Alexandria database"}, "ground_state": {"method": "r²SCAN", "program": "our DFT code", "energy_above_hull_meV_per_atom": 27, "magnetic_order": "none"}, "run_times": {"this_property": ["Our DFT code, r²SCAN single point with Bader charges (13 atoms, 450 k-points): 20 s on 16 vCPUs (AMD EPYC)."]}}